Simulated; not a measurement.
{"layers_of": "CH2CHCH2", "formula": "C3H5", "series": "Only the coverage changes.", "face": "CoSi₂(110)", "about": "Part of a network of reactions for the thermal atomic layer deposition of CoSi2 on itself. The slab was cut from the crystal at rev-vdW-DF2's lattice (a = 5.349 Å), and is 7.6 Å thick, with its lowest 60% of atoms held and Co and Si outermost. In rev-vdW-DF2 its surface energy is 16% above that of the lowest face that was tried, (111), at chemical potentials midway between those of the film's equilibria with its two neighbouring solids. In rev-vdW-DF2's tests of this slab with Cl, CO and an adatom, a finer k-mesh than the energies' moved an energy of adsorption by up to 0.03 eV (1.8%), a wider cell (where the site was the same) by 0.02 eV (1.3%), and more held layers by 0.03 eV (1.8%), where the percentages are of those energies' mean size.", "method": "Plane-wave PAW DFT in our DFT code. rev-vdW-DF2 made the structures and vibrations, from starts that learned potentials proposed, and r²SCAN+rVV10, optB88-vdW and RPBE are single points on those structures. optB88-vdW is close kin to rev-vdW-DF2, so their agreement shows little. RPBE has no dispersion, so it binds large fragments too weakly, to the slab and to each other. A star marks what is adsorbed. Energies are electronic, with no zero-point energy unless they say so. PET-MAD ran with D3 dispersion. The slab is Co30Si60, with its lowest 54 atoms held, in a cell of 1.21 nm² by 25 Å, with a dipole correction. Its k-mesh is 2×2 shifted for structures and 3×3 shifted for energies, which are extrapolated from a Gaussian smearing of 0.2 eV. Each energy had a search for lower electronic states. rev-vdW-DF2's also tested for a magnet, and the other methods have spin only where it found one. Each layer is the lowest that was found with every copy whole and touching the slab, and with no atom of the slab over about 1.8 Å from its site. It has to repeat with the cell, so an order that doesn't fit is missed. Copies may not come within bonding distance, of about 1.25 single bonds, except by metal, Si or B atoms, or as bare P. Nothing here tests a layer against breaking up, or against a compound of the film.", "known_errors": ["Against 9 binding energies of H, O and small molecules on Ru, Rh and Ir, derived from measurements, the mean absolute error was 0.33 eV (29% of the mean size) in rev-vdW-DF2, 0.49 (43%) in r²SCAN+rVV10, 0.33 (29%) in optB88-vdW and 0.29 (25%) in RPBE. In rev-vdW-DF2, all of them were too strong. RPBE's error is mostly that of NH₃ and two alkanes, which it binds too weakly or not at all. In rev-vdW-DF2, 7 differences between them of over 0.2 eV (0.61 on average) were 25% off, and 100% had the right sign. So rev-vdW-DF2 missed our pass mark (0.2 eV and 25%, with differences under 50% off and 85% right in sign). Trends between faces are barely tested. No measured case had a halogen, a precursor or a large ligand, or was on Mo or a compound.", "Against the 7 densest layers seen in vacuum on Ru and Rh, the mean absolute error was 0.10 of a layer (17% of the mean size) in rev-vdW-DF2, 0.14 (23%) in r²SCAN+rVV10, 0.10 (17%) in optB88-vdW and 0.08 (14%) in RPBE. Ours end where one more molecule binds by under 30 kT, partly at assumed temperatures, and Cl's and Br's were 56% and 31% too dense in rev-vdW-DF2, though slow sticking may limit the measured ones. Against 2 measured falls of binding with coverage on Ru, the mean absolute error was 0.18 eV (41% of the mean size) in rev-vdW-DF2, 0.15 (34%) in r²SCAN+rVV10, 0.18 (40%) in optB88-vdW and 0.07 (16%) in RPBE. So rev-vdW-DF2 met our pass mark (20% in the layers, and 0.2 eV and 50% in the falls). No measured case was of a large ligand, or on Mo or a compound.", "For 42 random fragments and faces, a search twice as long from another seed differed by 0.010 eV a copy on average over 216 counts (4% of their mean change with coverage), and 0.24 at worst, where no atom of the slab had moved by over 0.8 Å. Where one had, it was 0.037 eV a copy on average over 69 counts (11% of their mean change with coverage), and 0.23 at worst.", "In 54 random cases with no spin in the narrower cells, VASP's r²SCAN+rVV10 gave the changes in a copy's mean energy with coverage within 0.011 eV of this program's on average (2.4% of their mean size), and 0.05 eV at worst."], "search": "At each count the learned potential PET-MAD began 80 to 128 relaxations, of ordered and random arrangements and of changes to the lowest. Another learned potential also ranked the lowest, with short anneals. DFT relaxed up to 5 of each count, and a lower one may exist.", "reaction": "3 CH4(g) → CH2CHCH2* + 3.5 H2(g)", "how_to_read": "A further copy's energy is the mean for those added since the row before. Structures have z from the clean slab's highest atom, and leave out H. Distances between copies leave out H.", "clean_face_in_rev-vdW-DF2": {"sides_Å": [[11.35, 0.0], [-3.78, 10.7]], "repeats_of_its_smallest_cell": 6, "work_function_eV": 5.09, "highest_atoms_Å": "Co 0.63 6.24 -1.92; Co 5.67 8.02 -1.92; Co 1.89 2.67 -1.93; Co 6.94 4.46 -1.93; Co -0.63 9.81 -1.93; Co 8.20 0.89 -1.92; Si 1.27 8.47 -1.87; Si 6.31 10.26 -1.87; Si 2.53 4.91 -1.87; Si 7.57 6.69 -1.87; Si 3.79 1.34 -1.87; Si 8.84 3.12 -1.87; Si -1.27 7.58 -1.87; Si 3.77 9.36 -1.87; Si -0.01 4.01 -1.87; Si 5.03 5.79 -1.87; Si 1.25 0.44 -1.87; Si 6.29 2.23 -1.87; Co -2.52 7.13 0.00; Co 2.52 8.92 0.00; Co -1.26 3.57 0.00; Co 3.78 5.35 0.00; Co 0.00 0.00 0.00; Co 5.04 1.78 0.00; Si -0.63 5.80 -0.04; Si 4.41 7.58 -0.04; Si 0.64 2.23 -0.03; Si 5.68 4.01 -0.04; Si -1.88 9.37 -0.03; Si 6.94 0.45 -0.04; Si 1.89 6.68 -0.04; Si 6.93 8.47 -0.04; Si 3.15 3.12 -0.03; Si 8.19 4.90 -0.03; Si 0.62 10.25 -0.03; Si 9.45 1.33 -0.04"}, "layers": [{"copies": 1, "per_nm²": 0.8, "each_further_copy_eV": {"rev-vdW-DF2": 2.15, "r²SCAN+rVV10": 2.26, "optB88-vdW": 2.17, "RPBE": 3.19, "range": "1.04 eV, 43% of their mean size (0.11 eV without RPBE)", "signs": "agree"}, "in_rev-vdW-DF2": {"copies_by_their_bonds": {"C to 1 Co; C to 1 Co and 1 Si; C to 1 Si": 1}, "bonds_to_the_slab_Å": {"C–Co": "2.05 to 2.14", "C–Si": "1.93 to 2.23"}, "mean_bader_charge_e": -0.85, "work_function_eV": 4.57, "largest_move_of_a_slab_atom_Å": 0.32, "structure_Å": "C 9.53 9.54 1.92; C 8.31 10.42 1.97; C 8.43 11.84 1.73"}}, {"copies": 2, "per_nm²": 1.6, "each_further_copy_eV": {"rev-vdW-DF2": 2.16, "r²SCAN+rVV10": 2.4, "optB88-vdW": 2.12, "RPBE": 3.21, "range": "1.09 eV, 44% of their mean size (0.28 eV without RPBE)", "signs": "agree"}, "mean_of_all_copies_eV": {"rev-vdW-DF2": 2.15, "r²SCAN+rVV10": 2.33, "optB88-vdW": 2.14, "RPBE": 3.2}, "in_rev-vdW-DF2": {"copies_by_their_bonds": {"C to 1 Co (×2); C to 1 Si": 2}, "bonds_to_the_slab_Å": {"C–Co": "2.12 to 2.19", "C–Si": "1.94"}, "to_the_nearest_other_copy_Å": "3.93", "mean_bader_charge_e": -0.7, "work_function_eV": 4.35, "largest_move_of_a_slab_atom_Å": 0.29, "structure_Å": "C -1.66 9.30 1.87; C -1.66 7.81 2.04; C -2.82 7.07 2.31; C -1.63 3.32 2.28; C -0.28 3.60 2.05; C 0.76 2.52 1.87"}}, {"copies": 3, "per_nm²": 2.5, "each_further_copy_eV": {"rev-vdW-DF2": 2.35, "r²SCAN+rVV10": 2.46, "optB88-vdW": 2.38, "RPBE": 3.52, "range": "1.17 eV, 44% of their mean size (0.11 eV without RPBE)", "signs": "agree"}, "mean_of_all_copies_eV": {"rev-vdW-DF2": 2.22, "r²SCAN+rVV10": 2.37, "optB88-vdW": 2.22, "RPBE": 3.31}, "in_rev-vdW-DF2": {"copies_by_their_bonds": {"C to 1 Co (×2); C to 1 Si": 3}, "bonds_to_the_slab_Å": {"C–Co": "2.12 to 2.20", "C–Si": "1.94 to 1.95"}, "to_the_nearest_other_copy_Å": "3.89 to 3.91", "mean_bader_charge_e": -0.71, "work_function_eV": 4.09, "largest_move_of_a_slab_atom_Å": 0.24, "structure_Å": "C 10.37 3.61 2.30; C 9.01 3.46 2.04; C 8.04 4.60 1.94; C 4.19 -0.44 1.86; C 4.21 1.05 2.03; C 5.39 1.77 2.29; C 1.73 6.58 1.86; C 2.63 5.39 2.01; C 4.00 5.50 2.30"}}, {"copies": 4, "per_nm²": 3.3, "each_further_copy_eV": {"rev-vdW-DF2": 2.32, "r²SCAN+rVV10": 2.44, "optB88-vdW": 2.34, "RPBE": 3.52, "range": "1.20 eV, 45% of their mean size (0.12 eV without RPBE)", "signs": "agree"}, "mean_of_all_copies_eV": {"rev-vdW-DF2": 2.24, "r²SCAN+rVV10": 2.39, "optB88-vdW": 2.25, "RPBE": 3.36}, "in_rev-vdW-DF2": {"copies_by_their_bonds": {"C to 1 Co (×2); C to 1 Si": 4}, "bonds_to_the_slab_Å": {"C–Co": "2.11 to 2.20", "C–Si": "1.94 to 1.95"}, "to_the_nearest_other_copy_Å": "3.87 to 3.91", "mean_bader_charge_e": -0.74, "work_function_eV": 3.88, "largest_move_of_a_slab_atom_Å": 0.26, "structure_Å": "C 10.37 3.76 2.28; C 9.00 3.55 2.03; C 8.02 4.68 1.88; C 6.66 8.51 1.87; C 6.67 10.00 2.01; C 7.83 10.75 2.28; C 4.21 -0.45 1.86; C 4.22 1.04 2.02; C 5.38 1.78 2.28; C 1.72 6.60 1.87; C 2.60 5.39 1.99; C 3.96 5.45 2.28"}}, {"copies": 5, "per_nm²": 4.1, "each_further_copy_eV": {"rev-vdW-DF2": 3.39, "r²SCAN+rVV10": 3.31, "optB88-vdW": 3.6, "RPBE": 5.35, "range": "2.04 eV, 52% of their mean size (0.29 eV without RPBE)", "signs": "agree"}, "mean_of_all_copies_eV": {"rev-vdW-DF2": 2.47, "r²SCAN+rVV10": 2.57, "optB88-vdW": 2.52, "RPBE": 3.76}, "in_rev-vdW-DF2": {"copies_by_their_bonds": {"C to 1 Co (×2); C to 1 Si": 5}, "bonds_to_the_slab_Å": {"C–Co": "2.03 to 2.19", "C–Si": "1.94 to 1.96"}, "to_the_nearest_other_copy_Å": "3.13 to 3.19", "mean_bader_charge_e": -0.82, "work_function_eV": 3.75, "largest_move_of_a_slab_atom_Å": 0.23, "structure_Å": "C 2.84 5.69 1.94; C 4.26 5.64 1.95; C 5.10 6.86 1.70; C 4.13 2.12 1.93; C 5.55 2.11 1.95; C 6.38 3.35 1.70; C -0.50 6.42 1.89; C -1.58 7.46 1.98; C -2.92 7.13 2.22; C 0.72 2.04 1.85; C -0.14 3.26 1.95; C -1.52 3.24 2.19; C 1.66 9.32 2.04; C 3.08 9.29 1.99; C 3.91 10.51 1.71"}}, {"copies": 6, "per_nm²": 4.9, "each_further_copy_eV": {"rev-vdW-DF2": 3.09, "r²SCAN+rVV10": 2.99, "optB88-vdW": 3.25, "RPBE": 4.94, "range": "1.95 eV, 55% of their mean size (0.26 eV without RPBE)", "signs": "agree"}, "mean_of_all_copies_eV": {"rev-vdW-DF2": 2.58, "r²SCAN+rVV10": 2.64, "optB88-vdW": 2.64, "RPBE": 3.96}, "in_rev-vdW-DF2": {"copies_by_their_bonds": {"C to 1 Co (×2); C to 1 Si": 6}, "bonds_to_the_slab_Å": {"C–Co": "2.05 to 2.14", "C–Si": "1.94"}, "to_the_nearest_other_copy_Å": "3.14", "mean_bader_charge_e": -0.87, "work_function_eV": 3.61, "largest_move_of_a_slab_atom_Å": 0.24, "structure_Å": "C 2.86 5.85 1.96; C 4.28 5.81 1.95; C 5.10 7.03 1.67; C 4.12 2.29 1.96; C 5.54 2.24 1.95; C 6.36 3.46 1.67; C -4.19 9.74 1.96; C -3.11 10.67 1.95; C -1.71 10.23 1.67; C -0.44 6.66 1.67; C -1.85 7.10 1.95; C -2.92 6.17 1.96; C 0.82 3.10 1.67; C -0.59 3.54 1.95; C -1.66 2.61 1.96; C 1.60 9.42 1.96; C 3.02 9.37 1.95; C 3.84 10.60 1.67"}}, {"copies": 7, "per_nm²": 5.8, "each_further_copy_eV": {"rev-vdW-DF2": 5.08, "r²SCAN+rVV10": 5.86, "optB88-vdW": 4.37, "RPBE": 4.89, "range": "1.49 eV, 30% of their mean size (1.49 eV without RPBE)", "signs": "agree"}, "mean_of_all_copies_eV": {"rev-vdW-DF2": 2.93, "r²SCAN+rVV10": 3.1, "optB88-vdW": 2.89, "RPBE": 4.09}, "in_rev-vdW-DF2": {"copies_by_their_bonds": {"C to 1 Co and 1 Si; H to 1 Co": 3, "C to 1 Si": 3, "C to 1 Co and 1 Si; C to 1 Si (×2)": 1}, "bonds_to_the_slab_Å": {"C–Co": "2.10 to 2.33", "C–Si": "1.92 to 2.42", "H–Co": "1.73 to 1.78"}, "to_the_nearest_other_copy_Å": "3.10 to 3.52", "mean_bader_charge_e": -0.74, "work_function_eV": 4.03, "largest_move_of_a_slab_atom_Å": 0.33, "structure_Å": "C 5.99 3.78 3.79; C 5.18 3.92 2.74; C 5.38 4.86 1.61; C -0.31 4.96 1.65; C -1.10 5.48 2.80; C -0.59 5.80 4.00; C 7.29 7.92 3.94; C 6.91 8.81 3.02; C 6.10 8.49 1.81; C 1.82 7.39 1.82; C 2.71 6.78 2.85; C 3.57 7.43 3.64; C 0.04 10.19 3.37; C -1.11 9.71 2.89; C -1.26 8.75 1.76; C 1.14 1.35 1.57; C 0.71 1.99 2.84; C 1.55 2.44 3.79; C 7.42 0.62 1.76; C 8.77 1.30 1.68; C 8.68 2.82 1.57"}}, {"copies": 8, "per_nm²": 6.6, "each_further_copy_eV": {"rev-vdW-DF2": 3.62, "r²SCAN+rVV10": 3.73, "optB88-vdW": 3.64, "RPBE": 5.13, "range": "1.51 eV, 37% of their mean size (0.11 eV without RPBE)", "signs": "agree"}, "mean_of_all_copies_eV": {"rev-vdW-DF2": 3.02, "r²SCAN+rVV10": 3.18, "optB88-vdW": 2.98, "RPBE": 4.22}, "in_rev-vdW-DF2": {"copies_by_their_bonds": {"C to 1 Co and 1 Si; H to 1 Co": 3, "C to 1 Si": 2, "C to 1 Si; H to 1 Co": 2, "C to 1 Co and 1 Si (×2); C to 1 Si": 1}, "bonds_to_the_slab_Å": {"C–Co": "2.06 to 2.36", "C–Si": "1.92 to 2.20", "H–Co": "1.73 to 1.81"}, "to_the_nearest_other_copy_Å": "3.11 to 3.32", "mean_bader_charge_e": -0.71, "work_function_eV": 3.74, "largest_move_of_a_slab_atom_Å": 0.4, "structure_Å": "C -0.21 5.13 1.96; C -0.92 5.72 3.13; C -1.48 5.03 4.14; C 5.84 8.78 4.04; C 5.62 8.52 2.74; C 6.45 7.66 1.87; C 4.33 0.44 1.71; C 5.16 0.00 2.87; C 4.80 0.15 4.15; C 4.99 4.04 3.25; C 3.83 3.54 2.79; C 3.04 4.06 1.65; C 1.84 7.62 1.69; C 2.67 7.11 2.82; C 2.23 6.83 4.05; C -1.69 9.14 4.02; C -2.27 9.06 2.81; C -1.60 8.54 1.59; C 0.92 1.40 1.61; C 0.63 1.91 2.98; C -0.19 1.36 3.88; C 7.81 1.14 1.70; C 8.83 2.28 1.59; C 8.26 3.66 1.51"}}, {"copies": 9, "per_nm²": 7.4, "each_further_copy_eV": {"rev-vdW-DF2": 4.22, "r²SCAN+rVV10": 4.55, "optB88-vdW": 4.07, "RPBE": 5.73, "range": "1.66 eV, 36% of their mean size (0.48 eV without RPBE)", "signs": "agree"}, "mean_of_all_copies_eV": {"rev-vdW-DF2": 3.15, "r²SCAN+rVV10": 3.33, "optB88-vdW": 3.1, "RPBE": 4.39}, "in_rev-vdW-DF2": {"copies_by_their_bonds": {"C to 1 Si": 4, "C to 1 Co and 1 Si; H to 1 Co": 3, "C to 1 Si; H to 1 Co": 1, "C to 1 Co and 1 Si; C to 1 Si (×2)": 1}, "bonds_to_the_slab_Å": {"C–Co": "2.07 to 2.35", "C–Si": "1.89 to 2.25", "H–Co": "1.71 to 1.81"}, "to_the_nearest_other_copy_Å": "3.04 to 3.32", "mean_bader_charge_e": -0.71, "work_function_eV": 3.76, "largest_move_of_a_slab_atom_Å": 0.38, "structure_Å": "C 7.08 4.03 4.23; C 6.47 3.69 3.09; C 6.09 4.65 1.99; C -0.42 5.14 1.70; C -1.36 5.43 2.81; C -0.99 5.69 4.07; C 6.11 7.90 4.17; C 6.08 8.71 3.10; C 5.90 8.26 1.70; C 4.19 0.39 1.71; C 4.87 -0.05 2.97; C 4.46 0.32 4.19; C 2.83 3.79 4.09; C 3.37 3.54 2.89; C 2.83 4.05 1.59; C 1.82 7.59 1.66; C 2.77 7.27 2.75; C 2.45 7.27 4.05; C -1.62 8.96 4.01; C -2.21 8.96 2.82; C -1.63 8.38 1.58; C 0.95 1.57 1.79; C 0.35 2.11 3.06; C 0.00 1.39 4.13; C 7.63 0.44 1.73; C 8.95 1.14 1.62; C 8.83 2.65 1.49"}}, {"copies": 10, "per_nm²": 8.2, "mean_of_all_copies_eV": {"rev-vdW-DF2": 3.59, "r²SCAN+rVV10": 3.82, "optB88-vdW": 3.55, "RPBE": 4.9}, "in_rev-vdW-DF2": {"copies_by_their_bonds": {"C to 1 Si": 4, "C to 1 Co": 2, "C to 1 Co and 1 Si; H to 1 Co": 1, "C to 1 Co and 1 Si; C to 1 Si (×2)": 1, "C to 1 Co; C to 1 Co and 1 Si (×2)": 1, "C to 1 Si (×3)": 1}, "bonds_to_the_slab_Å": {"C–Co": "1.90 to 2.33", "C–Si": "1.88 to 2.36", "H–Co": "1.78"}, "to_the_nearest_other_copy_Å": "2.72 to 3.18", "mean_bader_charge_e": -0.77, "work_function_eV": 4.06, "largest_move_of_a_slab_atom_Å": 1.1, "structure_Å": "C 4.66 2.54 4.34; C 5.33 2.17 3.23; C 4.77 1.42 2.08; C 11.01 -0.88 2.16; C 10.28 -0.52 3.42; C 10.76 -0.69 4.66; C 8.18 4.59 4.38; C 8.84 5.30 3.44; C 8.21 5.76 2.16; C 1.08 6.42 1.75; C -0.29 5.88 1.57; C -0.39 4.38 1.55; C 5.46 6.47 4.65; C 6.08 7.22 3.73; C 5.47 7.77 2.48; C 2.30 9.06 2.15; C 2.74 8.41 3.41; C 3.16 9.10 4.49; C 1.30 1.69 2.08; C 0.55 2.16 3.28; C 0.99 2.99 4.23; C 5.27 4.96 1.49; C 3.89 5.21 1.89; C 3.05 4.06 1.65; C -0.74 9.45 4.05; C -1.24 8.80 2.99; C -0.95 9.16 1.57; C 7.91 0.58 1.57; C 8.81 1.76 1.40; C 7.95 3.02 1.45"}}], "denser_layers": "The search stopped once further copies bound over 3.5 eV more weakly than a lone one on PET-MAD. Beyond 9 in the cell further copies bind over 3.5 eV more weakly than a lone one in rev-vdW-DF2, so those rows are forced packings. A real layer may saturate well before that, or take up more by rebuilding the face further.", "unevenness": "In rev-vdW-DF2 these counts lie above patches of a thinner and a denser layer: 5 (0.15 eV a cell), 7 (0.77 eV a cell). Either the copies gather into islands, or the denser layer rebuilds the face, or the cell or the search missed a lower arrangement.", "whether_the_methods_agree_on_further_copies": {"margin_eV": 0.05, "on_each_member's_sign": {"agree": 9, "disagree": 0}, "on_each_pair's_order": {"agree": 28, "disagree": 6, "too_close_to_tell": 2}}, "doubts": ["Some of these results are doubtful; see the notes after them."], "notes_on_the_results": {"doubts": ["With 10 in the cell, atoms of the slab move by up to 1.1 Å, which the listed structures don't show. So those energies include a lifting of atoms or a rebuilding of the face, which wasn't searched for itself. They can lie several eV a cell above the lowest, so no further copy's energy is listed between such a row and the next."]}, "run_times": ["a search for a fragment's layers with the learned potential PET-MAD (170 atoms): 10,109 s on 16 vCPUs (Intel Xeon).", "anneals by molecular dynamics, and relaxations with a learned potential, and not DFT, 10 runs (98 to 170 atoms): 100 to 198 s each on one shared H100.", "relaxations with a learned potential, and not DFT, 10 runs (98 to 170 atoms): 2 to 4 s each on one shared H100.", "rev-vdW-DF2 relaxation of a slab in our DFT code, 43 runs (90 to 170 atoms): 25 to 1,023 s each on 16 vCPUs (AMD EPYC, Intel Xeon).", "rev-vdW-DF2 single point on a slab in our DFT code, with a search for lower electronic states, 12 runs (90 to 170 atoms): 59 to 635 s each on 16 vCPUs (AMD EPYC, Intel Xeon).", "r²SCAN+rVV10 single point on a slab in our DFT code, with a search for lower electronic states, 11 runs (90 to 170 atoms): 132 to 560 s each on 16 vCPUs (AMD EPYC, Intel Xeon).", "optB88-vdW single point on a slab in our DFT code, with a search for lower electronic states, 11 runs (90 to 170 atoms): 46 to 185 s each on 16 vCPUs (AMD EPYC, Intel Xeon).", "RPBE single point on a slab in our DFT code, with a search for lower electronic states, 11 runs (90 to 170 atoms): 38 to 149 s each on 16 vCPUs (AMD EPYC, Intel Xeon)."]}